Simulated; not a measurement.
{"molecule": "VMe2", "what": "How dimethylvanadium ionises, takes up an electron and breaks into ions, in the gas", "formula": "C2H6V", "ligands": {"Me": "methyl"}, "about": "Each species is calculated as one molecule in vacuum, in its lowest form found. Molecules are chosen to fill series, and some have never been made.", "series": ["The ions of MMe2, in the gas", "The ions of VX2, in the gas", "The ions of VMeₙ, in the gas", "Ions by the loss of Me from MMe2, in the gas", "Ions by the loss of X from VX2, in the gas", "Ions by the loss of Me from VMeₙ, in the gas"], "method": {"program": "PySCF 2.15.1, with density fitting. Our own code converges most of its orbitals, by direct minimisation, moves the atoms, and does some of its sums in a faster order.", "structures": "Relaxed in ωB97X-D3(BJ) and def2-TZVP (def2-SVP on C and H past 12 atoms), with core potentials beyond Kr, and with diffuse s and p functions for an anion. Differences of its forces gave the harmonic vibrations. Hirshfeld's charges and spins rest on spherical, spin-restricted Hartree–Fock atoms in their ground configurations, with fractional fillings.", "search": "A neutral's shapes, conformers and spins were searched with the learned potential OrbMol-v2, and then with DFT. Each ion was relaxed in its likely spins, first in def2-SVP, from the neutral's structure, from forms that the potential proposed and, with up to 8 atoms, from stretched and bent ones. It's the lowest form that any start reached, even if its bonds changed. Other isomers weren't searched for, and may lie lower.", "energies": "Differences of single points on those structures, with all electrons and scalar relativity (X2C), in x2c-TZVPPall with diffuse s, p and d functions (on H, x2c-TZVPall with a diffuse s). Each electronic state is the lowest found in ωB97X-D3(BJ), and the other methods start from it. Open shells are unrestricted, and so is a singlet where that was found to lower it. The main method is ωB97M-V, whose VV10 term is added after convergence, and B2GP-PLYP is a double hybrid. Each species has the spin that is lowest in ωB97M-V, unless all three other functionals put another lower. PBE0, and r²SCAN more so, tend to spread a hole or an extra electron too widely, which makes such ions too stable. An anion counts only if it holds its electron, in ωB97M-V and at its own structure, since the energy of one that doesn't depends on the basis.", "CCSD(T)": "On BHandHLYP's determinant of the same state, in x2c-QZVPPall with diffuse s to f functions (on H, x2c-TZVPPall with diffuse s and p). The empty orbitals are cut to the natural ones with fillings over about 10⁻⁴, and MP2 adds the rest. The valence is correlated, with the outer core of groups 1 to 12 and the filled d shell of groups 13 and 14. It isn't extrapolated to a complete basis.", "shared_terms": "Every method's value includes the same spin–orbit shift, from two-component X2C with Boettger's screening, in a split-valence basis, with 30% exact and 70% non-collinear Slater exchange, whose spin part is scaled where a transition metal's spin would otherwise change. In tests that scaling itself lowered a state by up to 0.14 eV (2% of an ionisation energy), and which states had it isn't recorded. The shift can also miss much of a degenerate level's lowering, which matters most in small radicals of heavy metals. Adiabatic values and thresholds are for 0 K, with the same unscaled zero-point energies. Vertical ones have none. An affinity is positive where the anion lies below the neutral.", "neutrals_whose_search_was_refined_in_PBE0-D3(BJ)_in_dft": ["CH3"]}, "checks_against_measurements": ["On 24 measured vertical ionisation energies of transition metals' compounds (d⁰ and d¹⁰ halides and oxides, metallocenes and two carbonyls), ωB97M-V is off by a mean of 0.22 eV (2.3%), which passes the limit of 5% that was set beforehand, as do its trends. It had no case like this one, so this counts as unchecked.", "On 23 measured adiabatic ionisation energies of transition metals' compounds (small oxides, carbonyls, Cp compounds and three monofluorides), ωB97M-V is off by a mean of 0.22 eV (2.9%), which passes the limit of 5% that was set beforehand, as do its trends. It had no case like this one, so this counts as unchecked.", "On 36 measured adiabatic electron affinities of transition metals' compounds (mostly oxides and carbonyls, with only two halides), ωB97M-V is off by a mean of 0.20 eV (9.8%), which passes the limit of 12% that was set beforehand, as do its trends. It had no case like this one, so this counts as unchecked.", "On 14 measured vertical detachment energies (two thirds of them of metal halides' closed-shell anions), ωB97M-V is off by a mean of 0.13 eV (2.7%), but that is too few to judge. It gave no value for 1 more. Its mean signed error is -2.0%, and its largest is 0.22 eV. Its differences between related molecules are 17% off, and 5 of the 5 that are clearly not zero have the right sign. The other methods' mean errors are PBE0-D3(BJ) 11.1% on 14, r²SCAN-D4 15.0% on 14, B2GP-PLYP-D3(BJ) 5.4% on 14, CCSD(T) 1.2% on 14.", "On 16 measured thresholds of dissociative ionisation (of halomethanes, three hydrides and three carbonyls), ωB97M-V is off by a mean of 0.25 eV (2.1%), which passes the limit of 3% that was set beforehand, as do its trends. It had no case like this one, so this counts as unchecked.", "Vertical affinities and the other thresholds have no check of their own."], "check_of_the_search": "120 of these molecules, of up to 25 atoms, were drawn at random and calculated again from other starts, with twice the search. Of 63 main-group ones, 59 kept their ionisation energies and adiabatic affinity within 0.05 eV (about 0.5% of an ionisation energy), and in 1 a value changed by over 0.2 eV or only one search found the ion. Of 57 with a transition metal, 54 kept their ionisation energies and adiabatic affinity within 0.05 eV (about 0.5% of an ionisation energy), and in none a value changed by over 0.2 eV or only one search found the ion.", "check_in_a_second_code": "Psi4 1.11 repeated ωB97M-V's single points for 56 small molecules drawn at random, from its own first guess and with no search for the electronic state. Of 99 adiabatic ionisation energies and affinities, 88 agree within 0.02 eV (about 0.2% of an ionisation energy, or 1% of an affinity), and 9 differ by over 0.1 eV. In 8 of those Psi4's total energies are the higher, as they would be if it stopped in a higher state. The median difference is 0.3 meV. ", "doubts": ["Some of these results are doubtful; see the notes after them."], "ionisation": {"vertical_ionisation_energy": {"eV": {"ωB97M-V": 7.47, "PBE0-D3(BJ)": 7.46, "r²SCAN-D4": 7.41, "B2GP-PLYP-D3(BJ)": 7.56, "CCSD(T)": 7.54}, "agreement": "They agree on its sign, and span 0.15 eV (2% of ωB97M-V's).", "of_which_eV": {"spin–orbit": 0.0}}, "adiabatic_ionisation_energy": {"the_ion_is": "rearranged", "eV": {"ωB97M-V": 6.46, "PBE0-D3(BJ)": 6.43, "r²SCAN-D4": 6.69, "B2GP-PLYP-D3(BJ)": 6.42, "CCSD(T)": 6.64}, "agreement": "They agree on its sign, and span 0.27 eV (4% of ωB97M-V's).", "of_which_eV": {"zero-point": 0.23, "spin–orbit": 0.0}}, "the_ion's_relaxation_from_the_neutral's_structure_in_ωB97M-V_eV": -1.25, "the_orbital_that_is_emptied_in_ωB97M-V": {"percent_on": {"V 3d": 70, "V 4s": 22, "C 2p": 5}, "rms_radius_Å": 1.3, "without_that_electron_it_is_a": "triplet"}, "notes": ["VMe2⁺ has 2 new V–H contacts at a bonding distance (2.04 Å) and 1 new C–C contact at a bonding distance (1.53 Å).", "A spectrum is unlikely to show the adiabatic value, since that form is so unlike the neutral, and a barrier may lie between them.", "In the search's def2-SVP, the lowest form with the neutral's bonds is a triplet 1.0 eV higher, which may not be a minimum."]}, "attachment": {"vertical_electron_affinity": {"eV": {"ωB97M-V": 0.38, "PBE0-D3(BJ)": 0.51, "r²SCAN-D4": 0.55, "B2GP-PLYP-D3(BJ)": 0.33, "CCSD(T)": 0.48}, "agreement": "They agree on its sign, and span 0.22 eV (58% of ωB97M-V's).", "of_which_eV": {"spin–orbit": 0.0}}, "adiabatic_electron_affinity": {"eV": {"ωB97M-V": 0.57, "PBE0-D3(BJ)": 0.65, "r²SCAN-D4": 0.69, "B2GP-PLYP-D3(BJ)": 0.5, "CCSD(T)": 0.63}, "agreement": "They agree on its sign, and span 0.19 eV (33% of ωB97M-V's).", "of_which_eV": {"zero-point": 0.04, "spin–orbit": 0.0}}, "anion's_vertical_detachment_energy": {"eV": {"ωB97M-V": 0.64, "PBE0-D3(BJ)": 0.75, "r²SCAN-D4": 0.8, "B2GP-PLYP-D3(BJ)": 0.58, "CCSD(T)": 0.8}, "agreement": "They agree on its sign, and span 0.22 eV (34% of ωB97M-V's).", "of_which_eV": {"spin–orbit": 0.0}}, "the_ion's_relaxation_from_the_neutral's_structure_in_ωB97M-V_eV": -0.14, "the_extra_electron's_orbital_in_the_relaxed_anion_in_ωB97M-V": {"percent_on": {"V 3d": 77, "V 4s": 14, "beyond the free atoms' filled and partly filled shells": 6}, "rms_radius_Å": 1.6, "without_that_electron_it_is_a": "quartet"}}, "breaking": {"a_threshold_is": "The least energy that an electron has to bring, for two parts at rest in their lowest forms. An ion can appear later than that, since no barrier or rate of breaking is calculated, and attachment happens only at the molecule's resonances, which aren't calculated either. A negative threshold means that the step gives out energy. To break a bond into neutrals or an ion pair, an electron usually has to excite the molecule first, which can take several eV more than the energy given. Only the breaks that are listed were calculated, and another, such as one within a ligand or the loss of H2 or HX, may need less.", "breaks": [{"parts": [{"species": "VMe", "name": "methylvanadium", "spins": {"VMe": "quintet", "VMe⁺": "quartet", "VMe⁻": "quartet"}, "in_ωB97M-V_eV": {"adiabatic ionisation energy": 6.67, "adiabatic electron affinity": 0.66}}, {"species": "CH3", "name": "methyl radical", "spins": {"CH3": "doublet", "CH3⁺": "singlet", "CH3⁻": "singlet"}, "in_ωB97M-V_eV": {"adiabatic ionisation energy": 9.74, "adiabatic electron affinity": 0.05}}], "thresholds": [{"bond dissociation energy at 0 K": "VMe2 → VMe + CH3", "eV": {"ωB97M-V": 2.47, "PBE0-D3(BJ)": 2.35, "r²SCAN-D4": 2.28, "B2GP-PLYP-D3(BJ)": 2.39, "CCSD(T)": 2.54}, "agreement": "They agree on its sign, and span 0.26 eV (11% of ωB97M-V's).", "of_which_eV": {"zero-point": -0.11, "spin–orbit": 0.0}}, {"dissociative ionisation": "e⁻ + VMe2 → VMe⁺ + CH3 + 2 e⁻", "eV": {"ωB97M-V": 9.14, "PBE0-D3(BJ)": 9.18, "r²SCAN-D4": 9.24, "B2GP-PLYP-D3(BJ)": 9.05, "CCSD(T)": 9.28}, "agreement": "They agree on its sign, and span 0.23 eV (3% of ωB97M-V's).", "of_which_eV": {"zero-point": -0.13, "spin–orbit": 0.0}, "dissociation_energy_of_VMe2⁺_into_these_in_ωB97M-V_eV": 2.68}, {"dissociative ionisation": "e⁻ + VMe2 → VMe + CH3⁺ + 2 e⁻", "eV": {"ωB97M-V": 12.2, "PBE0-D3(BJ)": 12.34, "r²SCAN-D4": 12.44, "B2GP-PLYP-D3(BJ)": 12.16, "CCSD(T)": 12.35}, "agreement": "They agree on its sign, and span 0.28 eV (2% of ωB97M-V's).", "of_which_eV": {"zero-point": -0.07, "spin–orbit": 0.0}, "dissociation_energy_of_VMe2⁺_into_these_in_ωB97M-V_eV": 5.75}, {"dissociative attachment": "e⁻ + VMe2 → VMe⁻ + CH3", "eV": {"ωB97M-V": 1.81, "PBE0-D3(BJ)": 1.87, "r²SCAN-D4": 1.82, "B2GP-PLYP-D3(BJ)": 1.78, "CCSD(T)": 1.76}, "agreement": "They agree on its sign, and span 0.11 eV (6% of ωB97M-V's).", "of_which_eV": {"zero-point": -0.13, "spin–orbit": 0.0}, "dissociation_energy_of_VMe2⁻_into_these_in_ωB97M-V_eV": 2.37}, {"dissociative attachment": "e⁻ + VMe2 → VMe + CH3⁻", "eV": {"ωB97M-V": 2.41, "PBE0-D3(BJ)": 2.42, "r²SCAN-D4": 2.41, "B2GP-PLYP-D3(BJ)": 2.44, "CCSD(T)": 2.49}, "agreement": "They agree on its sign, and span 0.08 eV (3% of ωB97M-V's).", "of_which_eV": {"zero-point": -0.14, "spin–orbit": 0.0}, "dissociation_energy_of_VMe2⁻_into_these_in_ωB97M-V_eV": 2.98}, {"ion pair": "e⁻ + VMe2 → VMe⁺ + CH3⁻ + e⁻", "eV": {"ωB97M-V": 9.08, "PBE0-D3(BJ)": 9.25, "r²SCAN-D4": 9.37, "B2GP-PLYP-D3(BJ)": 9.1, "CCSD(T)": 9.23}, "agreement": "They agree on its sign, and span 0.29 eV (3% of ωB97M-V's).", "of_which_eV": {"zero-point": -0.16, "spin–orbit": 0.0}}]}], "notes": ["In ωB97M-V the lowest dissociative ionisation here is e⁻ + VMe2 → VMe⁺ + CH3 + 2 e⁻, at 9.14 eV. It's the lowest in the other methods too.", "In ωB97M-V the lowest dissociative attachment here is e⁻ + VMe2 → VMe⁻ + CH3, at 1.81 eV. It's the lowest in the other methods too."]}, "structures": [{"species": "VMe2", "spin": "quartet", "⟨S²⟩_in_ωB97M-V": 3.77, "spins_relaxed": ["doublet", "quartet"], "starts_relaxed": {"by the learned potential": 22, "by DFT": 2}, "in_ωB97X-D3(BJ)": {"parts": [{"part": "V", "count": 1, "Hirshfeld_charge_e": 0.46, "Hirshfeld_spin": 2.97}, {"part": "Me", "count": 2, "distances_Å": {"V–C": 2.08}, "Hirshfeld_charge_e": -0.23, "Hirshfeld_spin": 0.02}], "angles_degrees": {"C–V–C": [125]}, "zero_point_energy_eV": 1.835, "atoms_Å": "V 0.000 0.000 0.000; C 1.479 -0.138 -1.457; H 1.243 -0.886 -2.221; H 1.680 0.815 -1.964; H 2.415 -0.453 -0.972; C -1.369 -1.493 0.473; H -1.632 -1.521 1.539; H -1.017 -2.488 0.185; H -2.298 -1.302 -0.086"}}, {"species": "VMe2⁺", "spin": "quintet", "⟨S²⟩_in_ωB97M-V": 6.0, "spins_relaxed": ["singlet", "triplet", "quintet"], "starts_relaxed": {"by the learned potential": 42, "by DFT": 6}, "in_ωB97X-D3(BJ)": {"parts": [{"part": "V", "count": 1, "Hirshfeld_charge_e": 0.62, "Hirshfeld_spin": 3.83}, {"part": "Me", "count": 2, "distances_Å": {"V–C": 2.431}, "Hirshfeld_charge_e": 0.19, "Hirshfeld_spin": 0.09}], "angles_degrees": {"C–V–C": [37]}, "zero_point_energy_eV": 2.064, "atoms_Å": "V 0.000 0.000 0.000; C 0.736 -1.664 -1.612; H 0.736 -2.071 -2.623; H 0.689 -0.567 -1.830; H 1.700 -1.896 -1.157; C -0.447 -2.239 -0.823; H -0.492 -1.960 0.260; H -0.347 -3.322 -0.747; H -1.411 -2.024 -1.288"}}, {"species": "VMe2⁻", "spin": "quintet", "⟨S²⟩_in_ωB97M-V": 6.01, "spins_relaxed": ["singlet", "triplet", "quintet"], "electronic_energies_of_other_low_spins_over_this_one_eV": {"triplet": {"ωB97M-V": 0.16, "PBE0-D3(BJ)": 0.33, "r²SCAN-D4": 0.36, "B2GP-PLYP-D3(BJ)": 0.18, "note": "This is a mixture of spins (⟨S²⟩ is 2.60 in ωB97M-V), so the pure triplet's gap may differ much."}}, "starts_relaxed": {"by the learned potential": 32, "by DFT": 5}, "in_ωB97X-D3(BJ)": {"parts": [{"part": "V", "count": 1, "Hirshfeld_charge_e": -0.15, "Hirshfeld_spin": 3.79}, {"part": "Me", "count": 2, "distances_Å": {"V–C": 2.163}, "Hirshfeld_charge_e": -0.43, "Hirshfeld_spin": 0.1}], "angles_degrees": {"C–V–C": [122]}, "zero_point_energy_eV": 1.794, "atoms_Å": "V 0.000 0.000 0.000; C 2.033 -0.185 -0.715; H 2.156 -1.051 -1.386; H 2.355 0.703 -1.284; H 2.755 -0.309 0.109; C -0.965 -1.572 1.129; H -0.427 -1.806 2.063; H -1.035 -2.509 0.553; H -1.995 -1.303 1.419"}}], "notes_on_the_results": {"doubts": ["VMe⁺ keeps 1 imaginary mode, of up to 370i cm⁻¹, which pushing the atoms that way didn't remove.", "In the reference determinant of CCSD(T), VMe2⁺ at the neutral's structure is a mixture of spins (⟨S²⟩ is 2.30, against 2.00 for a pure triplet), which makes CCSD(T) and B2GP-PLYP-D3(BJ) less sure."]}, "run_times": ["search over shapes, conformers and spins, with the learned potential OrbMol-v2, 2 runs (5 to 9 atoms): 14 to 23 s each on 4 vCPUs (AMD EPYC).", "ωB97X-D3(BJ) relaxations of a neutral species, with its vibrations, and its single points in four functionals and with spin–orbit coupling, and its ions at that structure, its Hartree–Fock orbitals and its dipole in small fields, in PySCF, 3 runs (4 to 9 atoms): 35 to 746 s each on 4 vCPUs (AMD EPYC).", "CCSD(T) in a quadruple-zeta basis, in PySCF, 6 runs (9 atoms): 203 to 645 s each on 8 vCPUs (AMD EPYC).", "search over the ions' shapes, conformers and spins, with the learned potential OrbMol-v2, 3 runs (4 to 9 atoms): 24 to 55 s each on 4 vCPUs (AMD EPYC).", "ωB97X-D3(BJ) relaxations of a cation, with its vibrations, and its single points in four functionals and with spin–orbit coupling, in PySCF, 3 runs (4 to 9 atoms): 17 to 531 s each on 4 vCPUs (AMD EPYC).", "ωB97X-D3(BJ) relaxations of an anion, with its vibrations, and its single points in four functionals and with spin–orbit coupling, in PySCF, 3 runs (4 to 9 atoms): 29 to 972 s each on 4 vCPUs (AMD EPYC).", "CCSD(T) in a quadruple-zeta basis, in PySCF, 6 runs (4 to 5 atoms): 9 to 308 s each on 4 vCPUs (AMD EPYC)."]}